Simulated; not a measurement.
{"step": "N• + H₂ → N–H + H", "site": "a dangling bond on N, backed by two Si", "place": "3.4 Å into the amorphous Si₃N₄ from interface 2, GaN(1-100) under Si₃N₄", "stack": "Si₃N₄ on GaN(1-100)", "series": ["the step X• + H₂ → X–H + H (X is the site's own atom), at the dangling bonds in a stack of Si₃N₄ on GaN(1-100)"], "model": "The clean cell has 298 atoms and is 12.7 × 10.4 Å in the plane. It repeats 13 Å of GaN and 11 Å of amorphous Si₃N₄, with no vacuum. In the plane the GaN has r²SCAN's lattice constant (a = 3.184 Å). The film is one small, fully bonded network of about 2.8 g/cm³, which stands in for the glass. 10% of its atoms are H, which its band edges and permittivity leave out. Each face has seven Ga–N and seven N–Si bonds to the film. In r²SCAN the highest filled level, which lies mostly on N in the film, is 0.8 eV over the channel's valence edge. One H bridges Ga and Si. The cell is one of 48 networks that were annealed by switching bonds under a model of springs, with 18 H atoms on chosen sorts of site. The learned potential PET-MAD relaxed the lowest, and r²SCAN chose among eight for a low energy, a clean gap, a small field in the channel and a usual density. The cell was aged until 47 anneals and pushes with PET-MAD proposed nothing that r²SCAN put 0.01 eV lower. r²SCAN then relaxed its atoms and its period. A real interface has many local structures, and this is only one.", "method": "Plane-wave PAW DFT in our DFT code, with waves that fade out about a cutoff of 510 eV and end at 561, the one k-point (¼, ¼, ¼) and 0.01 eV of Gaussian smearing. A model of springs sketched routes for this step, with its possible partners and the sides from which they meet. PET-MAD and another learned potential followed those, and proposed 3 routes. The meta-GGA r²SCAN took a single point at each one's top, and relaxed the ends of each, with all atoms free in a fixed lattice. It ran a climbing-image nudged elastic band of five inner images on 2 of them, and the one with about the lowest top is given, with a preference for the named bonds and for low ends. The screened hybrid HSE06 then relaxed that route's ends and band again. The values in the double range-separated hybrid HISS and the long-range corrected hybrid LC-ωPBE are single points on HSE06's structures. The values in r²SCAN+rVV10 and the GGA RPBE are single points on r²SCAN's structures. The periodic images of each stage's fitted dipole are removed by this study's own model of layered dielectrics. Every functional's start, top and end were solved with a search for lower electronic states. This is one step at one site of one model, and another mechanism can be lower. The energies have no vibrations, tunnelling or temperature.", "known_errors": "Against 10 measured activation energies of H₂'s reaction with dangling bonds and of the H's loss, with zero-point terms, HSE06 was 0.35 eV off on average (16% of their size). That missed our marks, but beat predicting no change between like cases. The others' mean misses were: HISS 0.36 eV (17%), r²SCAN 0.39 eV (18%). At the Si and Ge of a channel, its barriers counted from H₂ in the gas were on average 0.33 eV too low (21%), and its energies to free an H atom 0.48 eV too high (18%). Some of the measured barriers count from H₂ dissolved in the oxide, which could move that first error by 0.1 eV (6%) either way. Those are all in Si, SiGe, SiC or SiO₂, and no other material's, passivant's or step's energy was checked. In 162 cases drawn at random, a wider search from another seed found a top over 0.1 eV lower in r²SCAN for 11, by up to 1.05 eV (65% of its barrier). In 124 cases, VASP's r²SCAN barrier on the same structures differed by 0.01 eV on average (0.9%). A site alone was relaxed once from the clean stack's structure, with no search for lower forms. ", "notes": ["In HSE06 and r²SCAN the H that is given off ends bonded to N255, and not as a free atom.", "In HSE06 the path passes a well of at least 0.21 eV, so it is more than one step, and only one of its tops was climbed.", "In r²SCAN the path passes a well of at least 0.26 eV, so it is more than one step, and only one of its tops was climbed.", "In HSE06, HISS, LC-ωPBE, r²SCAN, r²SCAN+rVV10 and RPBE the end has an electron in the stack's own bands, or on atoms further from the site. Its energy then may depend on this thin cell, so no barrier or reaction energy uses it."], "conventions": "The reaction energy is the end's less the start's. Each is this route's own local minimum, with the reactants or the products side by side, and their lowest form can lie well under it. Atoms keep their numbers in the clean stack, but for added ones and the site's own H, which follow those, and z runs across the layers. Each near atom is given in one periodic image, so a bond may cross the cell's edge. An IAO charge is an atom's charge in our DFT code's intrinsic atomic orbitals.", "bonds_in_HSE06": {"broken": ["H299–H300"], "formed": ["N189–H299", "N255–H300"]}, "barrier_eV": {"HSE06": 0.13, "HISS": 0.21, "LC-ωPBE": 0.23, "r²SCAN": 0.1, "r²SCAN+rVV10": 0.1, "RPBE": 0.11}, "eV over the neutral dangling bond alone and H₂ in the gas": {"start": {"HSE06": 0.53, "HISS": 0.45, "LC-ωPBE": 0.47, "r²SCAN": 0.45, "r²SCAN+rVV10": 0.33, "RPBE": 0.88}, "top": {"HSE06": 0.66, "HISS": 0.66, "LC-ωPBE": 0.7, "r²SCAN": 0.55, "r²SCAN+rVV10": 0.43, "RPBE": 0.99}}, "eV over the neutral passivated site alone and a free H atom": {"start": {"HSE06": 0.85, "HISS": 0.87, "LC-ωPBE": 0.92, "r²SCAN": 0.56, "r²SCAN+rVV10": 0.47, "RPBE": 0.75}, "top": {"HSE06": 0.98, "HISS": 1.08, "LC-ωPBE": 1.15, "r²SCAN": 0.66, "r²SCAN+rVV10": 0.58, "RPBE": 0.87}}, "reaction_energy_between_the_separated_parts_eV": {"HSE06": -0.33, "HISS": -0.42, "LC-ωPBE": -0.45, "r²SCAN": -0.11, "r²SCAN+rVV10": -0.14, "RPBE": 0.12}, "agreement_of_the_functionals": {"spread_of_the_barrier": "0.13 eV, or 100% of HSE06's barrier"}, "paths": {"HSE06": {"distance_along_it_angstrom": [0.0, 1.08, 2.17, 3.65, 5.04, 6.06, 7.11], "uncorrected_energy_eV": [0.0, 0.13, -0.62, -0.41, -2.09, -2.39, -2.46], "lengths_angstrom": {"N189–H299": [2.81, 2.32, 2.82, 2.71, 1.83, 1.03, 1.01], "N255–H300": [2.72, 2.75, 2.61, 2.5, 2.22, 2.08, 1.03], "H299–H300": [0.75, 0.8, 2.04, 2.37, 2.23, 1.67, 2.57]}}, "r²SCAN": {"distance_along_it_angstrom": [0.0, 1.02, 2.12, 3.53, 4.97, 6.01, 7.14], "uncorrected_energy_eV": [0.0, 0.1, -0.51, -0.25, -1.96, -2.31, -2.37], "lengths_angstrom": {"N189–H299": [2.79, 2.32, 2.83, 2.76, 1.85, 1.04, 1.01], "N255–H300": [2.72, 2.75, 2.63, 2.53, 2.21, 2.15, 1.04], "H299–H300": [0.75, 0.8, 2.04, 2.37, 2.22, 1.67, 2.56]}}}, "hydrogen's_vibrations_in_r²SCAN": {"moving_atoms_with_all_others_held": ["H299", "H300"], "harmonic_modes_per_cm": {"start": [400, 505, 641, 685, 702, 4240], "top": ["552i", 423, 628, 759, 930, 3009], "end": [547, 1000, 1021, 1066, 3036, 3366], "H₂ in the gas": [4437]}, "zero_point_energy_to_add_eV": {"barrier": {"H": -0.088, "D": -0.062}, "top_over_H₂_in_the_gas": {"H": 0.08, "D": 0.06}, "reverse_barrier": {"H": -0.266, "D": -0.188}, "reaction_energy": {"H": 0.177, "D": 0.126}}}, "electrons_in_HSE06": {"gap of GaN, eV": 3.21, "start": {"iao_charges": {"H299": -0.06, "H300": 0.06, "N189": -0.78}, "hirshfeld_spins": {"N189": 0.7}, "localised orbitals over the valence edge of GaN": [{"eV": 3.04, "spin": "down", "filling": 0.0, "largest_shares": {"N189": 0.65}}]}, "top": {"iao_charges": {"H299": -0.03, "H300": 0.08, "N189": -0.85}, "hirshfeld_spins": {"N189": 0.54, "H299": 0.13}, "localised orbitals over the valence edge of GaN": [{"eV": 2.96, "spin": "down", "filling": 0.0, "largest_shares": {"N189": 0.46, "H299": 0.17, "H300": 0.08, "N274": 0.07}}]}, "end": {"iao_charges": {"H299": 0.31, "H300": 0.32, "N189": -1.05}, "hirshfeld_spins": {"Ga5": 0.03, "N7": 0.01, "Ga13": 0.01, "Ga6": 0.01}}}, "ends_in_HSE06": {"start": [{"atom": "H299", "bonds_angstrom": {"H300": 0.748}}, {"atom": "H300", "bonds_angstrom": {"H299": 0.748}}, {"atom": "N189", "bonds_angstrom": {"Si232": 1.717, "Si195": 1.733}, "bond_angles_degrees": [119.4]}], "end": [{"atom": "H299", "bonds_angstrom": {"N189": 1.013}}, {"atom": "H300", "bonds_angstrom": {"N255": 1.035}}, {"atom": "N189", "bonds_angstrom": {"H299": 1.013, "Si232": 1.71, "Si195": 1.722}, "bond_angles_degrees": [112.7, 115.8, 121.0]}]}, "near_atoms_in_HSE06_angstrom": {"start": {"H300": [0.56, -0.47, -0.13], "H299": [0.99, -1.09, -0.13], "N189": [-0.87, 1.02, -0.1], "N247": [-0.95, -1.28, -1.86], "Si232": [-0.25, 2.15, -1.24], "Si231": [-1.52, -2.19, -0.56], "N255": [1.45, 0.5, 2.25], "N243": [-2.31, -1.33, 0.72], "Si195": [-2.02, 1.54, 1.08], "N270": [-0.32, -1.97, 2.05], "N259": [1.29, 2.49, -0.55], "Si215": [1.18, -1.2, 2.45], "Si234": [-1.77, -1.05, 2.3], "N253": [3.08, 0.44, -0.56], "Si220": [2.9, 0.25, 1.23], "N265": [-1.96, 0.63, 2.49], "N242": [-0.21, -3.32, -0.27], "H178": [2.33, -2.19, -0.98], "N294": [-0.17, 1.78, -2.94], "N281": [2.76, -1.54, 1.61], "N274": [-1.42, 3.46, -1.19], "N287": [-1.77, 3.15, 1.57], "N177": [3.06, -2.11, -1.69], "N181": [-3.61, 1.74, 0.45], "N251": [-2.76, 1.25, -2.79], "Ga5": [0.95, 1.6, 3.81]}, "top, those over 0.1 Å from the start": {"H300": [0.0, 0.0, 0.0], "H299": [0.61, -0.51, 0.04], "N189": [-1.05, 1.09, -0.22]}, "end, those over 0.1 Å from the start": {"H300": [0.62, 0.82, 1.38], "H299": [-1.01, 0.13, -0.48], "N255": [1.33, 0.51, 2.06], "Si220": [2.95, 0.23, 1.14], "Ga5": [0.91, 1.66, 3.9]}}, "other_routes_in_r²SCAN": ["Its top lies 0.00 eV over the given one's."], "run_times": ["r²SCAN relaxation in our DFT code (298 atoms): 88 s on 16 vCPUs (AMD EPYC).", "r²SCAN single point with a search for lower states in our DFT code (298 atoms): 146 s on 16 vCPUs (AMD EPYC).", "sketches of the reaction's routes from a model of springs: 5 s on 2 vCPUs (Intel Xeon).", "searches for saddles and their ends with a learned potential, and not DFT (299 atoms): 51 s on one shared H100.", "r²SCAN single point in our DFT code, 3 runs (299 atoms): 161 to 177 s each on 16 vCPUs (AMD EPYC 9755, Intel Xeon 6975P-C).", "r²SCAN relaxation of a reaction's end in our DFT code (299 atoms): 240 s on 16 vCPUs (AMD EPYC).", "r²SCAN relaxation of a reaction's end in our DFT code, 6 runs (297 to 299 atoms): 13 to 20 s each on one H100.", "search of the reaction's routes with the learned potential PET-MAD (299 atoms): 1,201 s on 16 vCPUs (AMD EPYC).", "r²SCAN elastic band in our DFT code, 2 runs (299 atoms): 100 to 209 s each on one H100.", "r²SCAN single point with a search for lower states in our DFT code, 4 runs (297 to 299 atoms): 15 to 16 s each on one H100.", "HSE06 relaxation in our DFT code (298 atoms): 22 s on one H200.", "HSE06 single point with a search for lower states in our DFT code (298 atoms): 43 s on one H200.", "HSE06 relaxation of a reaction's end in our DFT code, 3 runs (297 to 299 atoms): 25 to 39 s each on one H100.", "HSE06 elastic band in our DFT code (299 atoms): 759 s on one H100.", "HSE06 single point with a search for lower states in our DFT code, 4 runs (297 to 299 atoms): 45 to 62 s each on one H100.", "HISS single point with a search for lower states in our DFT code, 4 runs (297 to 299 atoms): 56 to 89 s each on one H100.", "HISS single point with a search for lower states in our DFT code (298 atoms): 59 s on one H200.", "RPBE single point with a search for lower states in our DFT code, 4 runs (297 to 299 atoms): 13 to 14 s each on one H100.", "RPBE single point with a search for lower states in our DFT code (298 atoms): 155 s on 16 vCPUs (AMD EPYC).", "r²SCAN+rVV10 single point with a search for lower states in our DFT code, 4 runs (297 to 299 atoms): 15 to 16 s each on one H100.", "r²SCAN+rVV10 single point with a search for lower states in our DFT code (298 atoms): 221 s on 16 vCPUs (AMD EPYC).", "LC-ωPBE single point with a search for lower states in our DFT code, 4 runs (297 to 299 atoms): 123 to 170 s each on one H100.", "LC-ωPBE single point with a search for lower states in our DFT code (298 atoms): 82 s on one H200.", "r²SCAN displacements of hydrogen in our DFT code, 3 runs (299 atoms): 1,354 to 1,441 s each on 16 vCPUs (AMD EPYC 9755, Intel Xeon 6975P-C)."]}